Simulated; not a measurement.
{"formula": "C5H7Br2ClN2O", "space_group": "P2_1/c", "property": "orbital make-up of the electronic states", "method": {"name": "r²SCAN+rVV10, with Löwdin's projections of the states", "program": "our DFT code", "known_error": "In our tests on 61 crystals, our DFT code and VASP agreed within 0.05 eV on a centre and 1 point on a share nine times in ten, but another choice of orbitals often changes a share by 10 to 60% of itself, and typically moves a centre by 0.1 eV, or by 0.3 for an early metal's d and 0.7 for a metal's p."}, "notes": ["Our DFT code projects the states on free atoms' orbitals, made orthogonal by Löwdin's method, and our own script averages over energy, so counts and shares are approximate.", "A shell's centre is the mean energy of the middle 80% of its filled states, over all its element's atoms, and its marks are the means around their 10% and 90% points. Its count includes its share of the bonds, so a formally empty shell has one too.", "Energies are from the valence-band top, and states are counted down to −12 eV. A shell may have gaps between its marks, so its centre is a mean and needn't be a level. Weight in a distant band can pull a mark far out, and the centre too.", "The shares of the highest filled and the lowest empty state are means over any states that are degenerate with them. Those within 0.3 eV can differ, since a flatter band nearby can outweigh that state.", "The rest of the states lies in shells that aren't named, such as most elements' outer s, or in no orbital, as between the atoms.", "These states are calculated without spin–orbit coupling, which would split Br 4p.", "The remaining notes are on the crystal's structure and ground state.", "In a crystal of molecules, the gap in r²SCAN+rVV10 was typically 35 to 45% narrower than by G₀W₀ in our tests."], "caution": "Some of these results are doubtful; see the notes after them.", "structure": {"cell": {"a": 6.55, "b": 16.894, "c": 8.171, "beta": 94.68}, "sites": [["C", "4e", 0.0205, 0.0219, 0.2333], ["C", "4e", 0.0593, 0.1642, 0.2625], ["C", "4e", 0.1241, 0.0902, 0.2035], ["C", "4e", 0.1512, 0.5254, 0.1749], ["C", "4e", 0.2139, 0.5966, 0.1179], ["H", "4e", 0.0724, 0.5343, 0.6872], ["H", "4e", 0.0867, 0.2172, 0.7857], ["H", "4e", 0.1595, 0.7171, 0.1117], ["H", "4e", 0.2779, 0.2391, 0.1781], ["H", "4e", 0.3447, 0.6054, 0.0473], ["H", "4e", 0.4208, 0.7396, 0.4619], ["H", "4e", 0.4005, 0.7021, 0.8139], ["O", "4e", 0.4914, 0.7175, 0.9098], ["N", "4e", 0.1081, 0.6626, 0.1504], ["N", "4e", 0.148, 0.2334, 0.2388], ["Br", "4e", 0.2944, 0.0676, 0.6294], ["Br", "4e", 0.3543, 0.0885, 0.0813], ["Cl", "4e", 0.2216, 0.6623, 0.5986]], "relaxed_in": "r²SCAN+rVV10", "starting_structure": "a measured one from the Crystallography Open Database"}, "values": {"filled_shells": {"C 2p": {"electrons_per_atom": 2.4, "centre_eV": -5.67, "lower_mark_eV": -9.6, "upper_mark_eV": -1.7}, "H 1s": {"electrons_per_atom": 0.5, "centre_eV": -7.21, "lower_mark_eV": -9.4, "upper_mark_eV": -4.4}, "O 2p": {"electrons_per_atom": 5.0, "centre_eV": -4.32, "lower_mark_eV": -7.8, "upper_mark_eV": -1.8}, "N 2p": {"electrons_per_atom": 3.6, "centre_eV": -6.34, "lower_mark_eV": -10.1, "upper_mark_eV": -1.4}, "Br 4p": {"electrons_per_atom": 5.0, "centre_eV": -2.75, "lower_mark_eV": -5.8, "upper_mark_eV": -1.2}, "Cl 3p": {"electrons_per_atom": 5.7, "centre_eV": -1.48, "lower_mark_eV": -2.4, "upper_mark_eV": -1.3}}, "shares_within_0.3_eV_of_the_valence_band_top_percent": {"C 2p": 43, "N 2p": 28, "Br 4p": 26, "Cl 3p": 1, "the rest": 1}, "shares_within_0.3_eV_of_the_conduction_band_bottom_percent": {"C 2p": 72, "N 2p": 19, "Br 4p": 2, "the rest": 6}, "shares_of_the_highest_filled_state_percent": {"C 2p": 43, "Br 4p": 30, "N 2p": 25, "Cl 3p": 2, "the rest": 1}, "shares_of_the_lowest_empty_state_percent": {"C 2p": 73, "N 2p": 20, "Br 4p": 1, "the rest": 6}}, "ground_state": {"method": "r²SCAN+rVV10", "program": "our DFT code", "energy_above_hull_meV_per_atom": 204, "magnetic_order": "none"}, "notes_on_the_results": {"notes": ["What a shell has below the lowest energy that is counted, as in the 2s bands of N, O and F, is left out, so its count can be short. That limit may run through a band here, so the marks and centres of N 2p may depend on it.", "The remaining notes are on the crystal's structure and ground state.", "Its volume ends 5% smaller than in the measured structure from which it began. The calculation leaves out thermal and zero-point expansion."]}, "run_times": {"this_property": ["Our DFT code, r²SCAN+rVV10 single point with density of states (72 atoms, 36 k-points, 252-point k-mesh for the density of states): 4.8 min on 16 vCPUs (Intel Xeon)."]}}